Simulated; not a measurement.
{"formula": "CaRhAsF", "space_group": "P4/nmm", "property": "optical response and colour of a metal", "method": {"name": "r²SCAN", "program": "dft", "known_error": "In our tests on 21 metals, its reflectance near 633 nm missed the measured one by 4 percentage points in the median, but by 19 to 28 in copper, TiN and AuAl₂, and in an earlier test by 38 in VN."}, "notes": ["The spectrum is that of independent particles, without local fields or spin–orbit coupling. The free electrons' damping isn't calculated, but taken as 0.1 eV. The transitions between bands are smeared by 0.1 eV, and their lifetimes, which would smooth peaks and dips, are left out.", "A reflectance is a flat surface's at normal incidence, and the colour is that of its mirror reflection in daylight. They and ε are means over polarisations. The film is free-standing and has that mean ε, and the sunlight is AM1.5G. The sphere is far smaller than the wavelength, and a value for a range is a mean over photon energy. The dip is the lowest clear local minimum from 390 to 750 nm, and its place is only rough.", "The lowest plasmon is taken as the first energy at which ε₁ rises through zero with an ε₂ under 2, or under 5 if that zero is sharp. The strongest peak of energy loss can lie far higher. Over 8 eV ε₁ often grazes zero, so the plasmon can be many eV wide, and another zero could have counted. Its energy hasn't been tested against measurement."], "values": {"unscreened_plasma_energy_of_free_electrons_eV": 3.26, "least_unscreened_plasma_energy_over_polarisations_eV": 0.25, "polarisation_of_plasmon_and_onset": "across c", "lowest_plasmon_eV": 12.23, "interband_onset_eV": null, "reflectance_percent": {"450 nm": 37, "550 nm": 37, "633 nm": 29, "650 nm": 28}, "permittivity_at_633_nm": {"ε1": 8.2, "ε2": 4.9}, "dip_in_reflectance": {"wavelength_nm": 410, "reflectance_percent": 27}, "interband_ε2": {"0.5 eV": 9.6, "0.75 eV": 6.9, "1 eV": 7.5, "1.25 eV": 5.6, "1.5 eV": 3.4, "2 eV": 5.0, "3 eV": 6.0, "5 eV": 5.2}, "colour_CIELAB": {"L*": 66, "a*": -7, "b*": -2, "C*": 8}, "sunlight_absorbed_by_an_opaque_piece_percent": 63, "daylight_through_a_10_nm_film_percent": 44, "width_of_hyperbolic_range_eV": 0.52, "absorption_of_a_small_sphere_in_water_um2_per_um3": {"400 to 700 nm": 13, "700 to 1350 nm": 9.6}, "mean_interband_ε2_from_800_to_2500_nm": 6.4}, "structure": {"origin_choice": 2, "cell": {"a": 4.017, "c": 8.199}, "sites": [["Ca", "2c", 0.25, 0.25, 0.3482], ["Rh", "2a", 0.75, 0.25, 0], ["As", "2c", 0.25, 0.25, 0.8314], ["F", "2b", 0.75, 0.25, 0.5]], "relaxed_in": "r²SCAN", "starting_structure": "a calculated one from the Alexandria database"}, "ground_state": {"method": "r²SCAN", "program": "dft", "energy_above_hull_meV_per_atom": 2, "magnetic_order": "none"}, "notes_on_the_results": {"notes": ["The free electrons' plasma energy is 3.26 eV (4.0 across c and 0.3 along c). The plasmon is given for light polarised across c, where the crystal conducts best. That polarisation's ε₁ first rises through zero at 1.44 eV, but with an ε₂ of 5.5 that is too damped to count as a plasmon. The lowest zero that is sharp, or has little loss, is the plasmon at 12.23 eV. By axis, the lowest plasmons are: none under 8 eV (a zero at 1.44 eV is too damped) across c and 7.44 eV along c.", "Up to 8 eV, the mean ε₂ of the transitions between bands has local peaks of 11 at 2.4 eV, 11 at 3.5 eV and 7.3 at 5.2 eV. For light polarised across c, the ε₂ of the transitions between bands is already over 1 at 0.3 eV, the lowest energy that is looked at, so no onset is given. A clear window, in which it stays under 1 just above the plasmon, is looked for only where the plasmon lies under 5 eV.", "Between 0.5 and 5 eV, a small sphere of it in water absorbs with its most prominent peak at 4.12 eV, where its cross-section for each volume is 63 μm² per μm³ and ε is −2.3 + 4.6i for the polarisation that absorbs most. The sphere's plasmon needs ε₁ near −3.5 and a small ε₂.", "From 0.3 eV, the lowest energy that is looked at, to 0.82 eV the crystal is hyperbolic: ε₁ is negative for one polarisation and positive for another, and in both larger in size than ε₂. The loss matters least at 0.34 eV, where ε is −108 + 54i across c and 7.8 + 0.38i along c. Its upper end is set by the negative ε₁, and just beyond it ε is −12 + 12i across c."]}, "run_times": {"this_property": ["r²SCAN single point with independent-particle optics (8 atoms, 432 k-points, 110 bands, k·p interpolation between the k-points): 76 s on 4 vCPUs (AMD EPYC)."]}}